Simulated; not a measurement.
{"material": "amorphous Si₃₆Mg₂₅La₂₄Al₁₅ oxynitride with 8% N", "family": "silicate glasses and oxynitrides", "design": {"base": "Si", "second": "Al", "second_percent": 15, "third": "La", "third_percent": 24, "fourth": "Mg", "fourth_percent": 25, "nitrogen": 8}, "nominal_atomic_percent": {"Al": 6.01, "La": 9.62, "Mg": 10.02, "N": 4.79, "O": 55.13, "Si": 14.43}, "method": "One cell of this glass, which learned potentials quenched from the melt and DFT then relaxed. One cell's values scatter about the glass's. Springs kept the hot anions from pairing. So fast a quench leaves more disorder than a real glass has, and the composition may really crystallise or unmix. VASP then calculated the cells in r²SCAN+rVV10 at one k-point, without spin. A cell counts as relaxed if no force is over 0.15 eV/Å. A learned potential proposes how the ions follow a strain or a field, and directions in which it slides are pinned. That can leave one cell's modulus a fifth too high. The moduli are Voigt's averages, an upper bound. Neighbours are counted within 1.32 times the cation's usual distance to its three nearest anions, and their means are over the cations. The mean bond length averages each kind of bond's median. The formation energy is from the elements' crystals and molecules, whose runs had their own cutoff and k-meshes, with no correction. The electrons' responses are plain r²SCAN's. The spectrum is of independent electrons on a finer mesh, with the empty bands raised by HSE06's shift. Tauc's line is fitted where α is 30,000 to 200,000 per cm, and no gap is given where it ends well below the cells' lowest transitions. The index is at 633 nm, from ε∞ in a finite field, with that spectrum's dispersion.", "check_against_measurements": {"summary": "Against measurements on dense films and bulk glasses of oxides and oxynitrides, this method's mean error, and its root-mean-square error in a change, were: density 1% low and 5% (45 cases); Young's modulus 18% low and 21% (29 cases); index 1% high and 3% (34 cases); dielectric constant κ 3% low and 37% (76 cases); Tauc gap 13% low and 23% (31 cases, and 1 with no value). Over amorphous materials of all sorts, they were 1% high and 2% for 50 bond lengths, and 1% high and 13% for 53 coordination numbers. No formation energy or thermal conductivity was compared.", "properties": {"density": {"bar": "met", "least_change_taken_as_resolved": "12%"}, "Young's modulus": {"bar": "missed, with an error in a change of 21% (23% among films), against a bar of 11% and 64% for predicting no change", "least_change_taken_as_resolved": "26%"}, "refractive index": {"bar": "missed, with an error in a change of 4.1% among films, against a bar of 3.5% and 19% for predicting no change", "least_change_taken_as_resolved": "7%"}, "dielectric constant κ": {"bar": "missed, with an error in a change of 37% (45% among films), against a bar of 15% and 90% for predicting no change", "least_change_taken_as_resolved": "45%"}, "Tauc gap": {"bar": "missed, with an error in a change of 23%, against a bar of 9% and 39% for predicting no change", "least_change_taken_as_resolved": "26%"}, "mean bond length": {"bar": "missed, with an error in a change of 2.7% among films, against a bar of 2% and 22% for predicting no change", "least_change_taken_as_resolved": "4%"}, "mean coordination number": {"bar": "missed, with an error in a change of 13% (15% among films), against a bar of 10% and 69% for predicting no change", "least_change_taken_as_resolved": "17%"}}}, "atoms_in_the_cell": {"Al": 6, "La": 9, "Mg": 10, "N": 5, "O": 55, "Si": 15}, "density_g_per_cm3": 3.927, "youngs_modulus_gpa": 96.64, "mean_coordination": 4.925, "mean_bond_length_angstrom": 2.035, "formation_energy_ev_per_atom": -3.051, "static_dielectric_constant": 12.467, "refractive_index": 1.772, "tauc_gap_ev": 5.583, "bulk_modulus_gpa": 79.721, "shear_modulus_gpa": 37.228, "electronic_dielectric_constant": 3.083, "hse06_gap_between_levels_at_gamma_ev": 4.777, "failures": [], "structure_from_the_learned_potential": {"cubic_cell_side_angstrom": 10.867, "positions_angstrom": {"Al": [[6.093, 3.478, 8.729], [5.246, 7.459, 6.341], [3.666, 4.004, 2.221], [7.213, 7.771, 1.196], [10.37, 9.056, 5.283], [7.429, 5.673, 7.505]], "La": [[4.134, 4.366, 5.653], [3.134, 10.305, 1.902], [10.504, 4.064, 8.763], [7.229, 5.328, 3.697], [4.841, 0.682, 6.523], [0.959, 2.688, 4.246], [1.789, 6.609, 3.504], [10.633, 0.351, 9.954], [9.969, 5.296, 1.672]], "Mg": [[4.311, 1.824, 0.032], [3.451, 4.365, 9.635], [8.571, 7.648, 9.493], [0.221, 8.514, 8.139], [3.122, 7.778, 9.369], [8.565, 1.776, 3.741], [8.374, 2.162, 1.121], [5.371, 8.09, 3.416], [5.869, 9.759, 9.867], [8.619, 8.854, 3.194]], "N": [[8.468, 6.116, 5.972], [8.312, 5.61, 9.079], [6.835, 1.459, 2.538], [10.535, 9.45, 3.584], [0.354, 1.787, 7.633]], "O": [[4.074, 9.564, 8.932], [10.71, 4.675, 6.53], [2.643, 2.537, 6.096], [2.766, 4.13, 3.749], [6.783, 7.487, 7.174], [7.635, 5.888, 0.954], [5.392, 3.988, 2.921], [5.429, 0.122, 0.557], [5.393, 2.221, 4.797], [0.269, 9.904, 1.115], [0.586, 2.307, 10.592], [3.299, 8.475, 3.679], [2.318, 8.484, 6.078], [9.657, 0.972, 2.256], [0.706, 7.232, 1.518], [8.516, 8.868, 5.298], [9.169, 8.209, 7.74], [2.855, 0.495, 10.592], [6.328, 4.106, 10.344], [2.966, 3.485, 0.539], [9.16, 7.874, 1.427], [3.429, 5.802, 1.893], [0.766, 4.858, 10.697], [4.886, 9.074, 5.726], [1.318, 0.723, 2.885], [9.731, 1.428, 5.305], [7.266, 7.47, 3.116], [3.148, 8.243, 0.518], [7.459, 9.695, 1.819], [3.972, 6.939, 7.414], [8.625, 3.602, 2.988], [4.135, 2.039, 2.239], [5.388, 7.419, 1.507], [3.16, 10.839, 5.074], [7.031, 8.319, 10.375], [9.002, 0.454, 7.823], [8.308, 1.018, 10.238], [0.79, 3.595, 2.075], [2.918, 0.909, 8.001], [4.587, 2.733, 9.093], [6.017, 4.651, 7.374], [10.844, 10.146, 6.553], [6.447, 0.097, 8.406], [5.22, 10.111, 3.008], [7.432, 2.511, 8.167], [8.886, 3.797, 0.074], [10.83, 7.384, 5.755], [10.478, 5.523, 4.038], [4.006, 6.168, 10.202], [2.31, 5.864, 5.756], [1.47, 9.799, 9.011], [2.1, 3.622, 8.422], [5.278, 6.464, 4.898], [1.574, 7.082, 8.205], [10.362, 8.36, 10.086]], "Si": [[1.29, 3.496, 0.542], [10.158, 5.86, 5.618], [4.027, 6.887, 0.8], [3.349, 9.278, 5.099], [7.718, 4.896, 10.51], [5.494, 2.317, 3.155], [2.849, 10.599, 9.167], [10.604, 8.319, 0.828], [2.422, 7.025, 6.849], [10.204, 0.787, 6.725], [1.975, 2.248, 7.564], [6.292, 10.782, 1.966], [10.82, 10.739, 2.593], [8.286, 7.785, 6.472], [7.736, 1.02, 8.707]]}}, "structure_relaxed_by_dft": {"cubic_cell_side_angstrom": 10.857, "positions_angstrom": {"Al": [[6.093, 3.465, 8.715], [5.231, 7.444, 6.347], [3.675, 3.995, 2.22], [7.212, 7.774, 1.196], [10.364, 9.052, 5.282], [7.409, 5.672, 7.492]], "La": [[4.128, 4.369, 5.679], [3.127, 10.313, 1.907], [10.486, 4.075, 8.745], [7.231, 5.326, 3.68], [4.812, 0.674, 6.523], [0.972, 2.703, 4.263], [1.812, 6.557, 3.5], [10.605, 0.363, 10.001], [9.961, 5.29, 1.649]], "Mg": [[4.319, 1.818, 0.018], [3.476, 4.362, 9.611], [8.565, 7.643, 9.488], [0.215, 8.537, 8.145], [3.112, 7.761, 9.362], [8.576, 1.767, 3.727], [8.352, 2.174, 1.122], [5.361, 8.077, 3.416], [5.854, 9.744, 9.845], [8.605, 8.855, 3.201]], "N": [[8.454, 6.117, 5.963], [8.294, 5.605, 9.067], [6.828, 1.441, 2.544], [10.505, 9.476, 3.59], [0.351, 1.8, 7.642]], "O": [[4.05, 9.551, 8.92], [10.679, 4.652, 6.498], [2.646, 2.532, 6.096], [2.786, 4.135, 3.758], [6.771, 7.477, 7.172], [7.637, 5.889, 0.946], [5.403, 3.974, 2.912], [5.43, 0.125, 0.544], [5.389, 2.224, 4.808], [0.3, 9.886, 1.129], [0.597, 2.315, 10.594], [3.281, 8.454, 3.667], [2.301, 8.465, 6.073], [9.651, 0.976, 2.21], [0.724, 7.216, 1.528], [8.502, 8.877, 5.303], [9.17, 8.191, 7.734], [2.853, 0.501, 10.595], [6.318, 4.081, 10.344], [2.986, 3.491, 0.531], [9.166, 7.857, 1.444], [3.445, 5.785, 1.887], [0.766, 4.87, 10.677], [4.867, 9.049, 5.716], [1.313, 0.749, 2.885], [9.74, 1.42, 5.299], [7.26, 7.466, 3.123], [3.152, 8.241, 0.525], [7.465, 9.679, 1.803], [3.951, 6.912, 7.41], [8.613, 3.589, 2.96], [4.129, 2.032, 2.245], [5.398, 7.41, 1.5], [3.141, 10.824, 5.059], [7.031, 8.318, 10.361], [9.002, 0.44, 7.825], [8.28, 1.023, 10.23], [0.829, 3.628, 2.079], [2.907, 0.913, 8.005], [4.587, 2.712, 9.055], [5.995, 4.648, 7.373], [10.847, 10.13, 6.559], [6.433, 0.099, 8.383], [5.218, 10.08, 2.989], [7.446, 2.518, 8.15], [8.881, 3.791, 0.06], [10.816, 7.371, 5.725], [10.45, 5.515, 4.008], [4.012, 6.162, 10.186], [2.279, 5.834, 5.764], [1.435, 9.817, 9.019], [2.11, 3.638, 8.412], [5.262, 6.443, 4.902], [1.547, 7.088, 8.205], [10.349, 8.356, 10.09]], "Si": [[1.311, 3.512, 0.536], [10.138, 5.853, 5.592], [4.033, 6.881, 0.796], [3.329, 9.257, 5.091], [7.706, 4.888, 10.495], [5.494, 2.304, 3.16], [2.83, 10.591, 9.171], [10.612, 8.306, 0.84], [2.395, 7.007, 6.848], [10.21, 0.783, 6.734], [1.972, 2.253, 7.568], [6.293, 10.763, 1.953], [10.812, 10.744, 2.59], [8.275, 7.785, 6.468], [7.73, 1.018, 8.689]]}}, "run_times": ["melt and quench on the learned potential PET-MAD-S 1.6 (with VASP's single points, to correct its pressure), 6 runs (97 to 102 atoms): 5,806 to 7,554 s each on 4 vCPUs (AMD EPYC).", "r²SCAN+rVV10 relaxation in VASP, 6 runs (97 to 102 atoms): 272 to 1,803 s each on 16 vCPUs (AMD EPYC, Intel Xeon).", "r²SCAN response to a field in VASP, 4 runs (100 to 102 atoms): 1,334 to 2,084 s each on 16 vCPUs (AMD EPYC, Intel Xeon).", "r²SCAN+rVV10 force constants in VASP, 4 runs (100 to 102 atoms): 662 to 1,043 s each on 16 vCPUs (AMD EPYC, Intel Xeon).", "r²SCAN+rVV10 elastic constants in VASP, 6 runs (97 to 102 atoms): 820 to 1,444 s each on 16 vCPUs (AMD EPYC, Intel Xeon).", "HSE06 levels in VASP, 4 runs (100 to 102 atoms): 109 to 336 s each on 16 vCPUs (AMD EPYC, Intel Xeon).", "r²SCAN optical spectrum in VASP, 4 runs (100 to 102 atoms): 424 to 919 s each on 16 vCPUs (AMD EPYC, Intel Xeon)."]}